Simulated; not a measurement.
{"formula": "SrAl2Sb2", "space_group": "R-3m", "property": "Seebeck coefficient against doping and temperature", "of": {"carriers": "holes"}, "method": {"name": "Boltzmann equation at a constant relaxation time, on r²SCAN's bands with spin–orbit coupling and without rVV10", "program": "The DFT code and BoltzTraP2 26.3.1", "known_error": "In our tests on six undoped semimetals at 300 K, it had the wrong sign in four, and missed the measured coefficients by 9 to 177 μV/K. In later tests with the DFT code on ScAs and WSi₂, whose bands overlap by over 1 eV, it had the right signs, and missed their small coefficients by up to 7 μV/K. In our tests on 18 doped crystals with gaps under 1 eV in r²SCAN, it missed 76 measured coefficients by 24 μV/K in the median, and nine in ten by under 100. Our checks add no k-points between the lines that a note describes, so a value can occasionally be off by several times what they show, above all where many bands cross near an edge, as in a supercell."}, "notes": ["Each mass is that of one parabolic band with as many holes and the same conductivity or Seebeck coefficient. Those are of the holes alone, and count the undoped crystal's own among them.", "The values without an axis are for grains of all orientations side by side.", "While one sign of carrier conducts, the coefficient depends on how the relaxation time changes with energy, and not on its length. The second set of values has scattering in proportion to the density of states, which in doped crystals missed measurements by more, nearly always falling short, and sometimes had the wrong sign.", "Doping only moves the Fermi level in the static crystal's bands, which is crude at 10²¹ per cm³. Phonon drag and polarons are left out, and whether the crystal can be so doped or so heated isn't calculated."], "caution": "Some of these results are doubtful; see the notes after them.", "values": {"net_doping_per_cm3": [1e+18, 1e+19, 1e+20, 1e+21], "seebeck_coefficient_microvolt_per_K": {"300 K": [100, 114, 36, null], "600 K": [-25, 77, 71, null], "900 K": [-46, 0, 97, null]}, "seebeck_coefficient_with_scattering_by_density_of_states_microvolt_per_K": {"300 K": [178, 69, 10, null], "600 K": [120, 103, 24, null], "900 K": [93, 91, 41, null]}, "seebeck_coefficient_by_axis_microvolt_per_K": {"a": {"300 K": [-18, 112, 38, null], "600 K": [-151, -9, 74, null], "900 K": [-162, -113, 93, null]}, "c": {"300 K": [214, 115, 35, null], "600 K": [152, 155, 70, null], "900 K": [138, 144, 101, null]}}, "conductivity_over_relaxation_time_1e18_per_ohm_m_s": {"300 K": [0.3, 1.4, 10, null], "600 K": [1.7, 2.0, 10, null], "900 K": [3.9, 4.0, 9.7, null]}, "conductivity_over_relaxation_time_by_axis_1e18_per_ohm_m_s": {"a": {"300 K": [0.22, 0.87, 6.3, null], "600 K": [1.5, 1.4, 6.2, null], "900 K": [3.6, 3.4, 6.2, null]}, "c": {"300 K": [0.47, 2.6, 18, null], "600 K": [2.1, 3.2, 18, null], "900 K": [4.6, 5.3, 17, null]}}, "undoped_seebeck_coefficient_microvolt_per_K": {"300 K": -11, "600 K": -40, "900 K": -51}, "undoped_seebeck_coefficient_with_scattering_by_density_of_states_microvolt_per_K": {"300 K": 195, "600 K": 121, "900 K": 93}, "undoped_seebeck_coefficient_by_axis_microvolt_per_K": {"a": {"300 K": -165, "600 K": -166, "900 K": -167}, "c": {"300 K": 205, "600 K": 150, "900 K": 136}}, "undoped_conductivity_over_relaxation_time_1e18_per_ohm_m_s": {"300 K": 0.25, "600 K": 1.7, "900 K": 3.9}, "undoped_conductivity_over_relaxation_time_by_axis_1e18_per_ohm_m_s": {"a": {"300 K": 0.22, "600 K": 1.5, "900 K": 3.6}, "c": {"300 K": 0.32, "600 K": 2.0, "900 K": 4.5}}, "undoped_carriers_of_each_sign_per_cm3": {"300 K": 1e+18, "600 K": 7.4e+18, "900 K": 1.9e+19}, "fermi_level_below_the_valence_band_top_eV": {"300 K": [0.0, 0.08, 0.31, null], "600 K": [0.03, 0.07, 0.3, null], "900 K": [0.06, 0.08, 0.28, null]}, "conductivity_mass_in_electron_masses": {"300 K": [0.18, 0.2, 0.28, null], "600 K": [0.21, 0.22, 0.28, null], "900 K": [0.25, 0.25, 0.3, null]}, "seebeck_mass_in_electron_masses": {"300 K": [0.19, 0.2, 0.26, null], "600 K": [0.21, 0.22, 0.27, null], "900 K": [0.24, 0.24, 0.28, null]}, "highest_power_factor_over_relaxation_time_1e10_W_per_m_K2_s": {"300 K": 1.9, "600 K": 5.2, "900 K": 9.9}, "doping_at_that_power_factor_per_cm3": {"300 K": 1e+19, "600 K": 7e+19, "900 K": 2e+20}, "seebeck_coefficient_at_that_power_factor_microvolt_per_K": {"300 K": 110, "600 K": 86, "900 K": 80}, "with_a_coefficient_of_at_least_100_microvolt_per_K": {"highest_power_factor_over_relaxation_time_1e10_W_per_m_K2_s": {"600 K": 5.0, "900 K": 8.7}, "doping_at_that_power_factor_per_cm3": {"600 K": 4e+19, "900 K": 9e+19}, "seebeck_coefficient_at_that_power_factor_microvolt_per_K": {"600 K": 100, "900 K": 100}}, "gap_of_these_bands_eV": 0.1}, "structure": {"cell": {"a": 4.362, "c": 27.109}, "sites": [["Sr", "3a", 0, 0, 0], ["Al", "6c", 0, 0, 0.4531], ["Sb", "6c", 0, 0, 0.2523]], "relaxed_in": "r²SCAN+rVV10", "starting_structure": "a calculated one from the Alexandria database"}, "ground_state": {"method": "r²SCAN+rVV10", "program": "dft", "energy_above_hull_meV_per_atom": 36, "magnetic_order": "none"}, "notes_on_the_results": {"notes": ["The undoped crystal's own electrons and holes change the coefficient by 10 μV/K or more up to 10¹⁸ per cm³ at 300 K, up to 10¹⁹ at 600 K and up to 10¹⁹ at 900 K, and the second set's often at heavier doping and lower temperature too. Those values, of which some even have their sign reversed, hang on the gap, and on giving electrons and holes the same relaxation time. r²SCAN usually makes a gap too narrow. HSE06 gives these bands a gap of 0.29 eV.", "The bands have a gap of 0.10 eV, against a gap of 0.13 eV without spin–orbit coupling. A narrow gap or an overlap can change much with the method, and these results with it.", "Within 0.3 eV of their top, the valence bands have maxima at the zone-boundary point k = (0, 0, 1.5) (one valley). Here k is in the reciprocal axes of the conventional cell. Valleys with a barrier of under 15 meV between them count as one. Where two bands cross, the interpolation can make the crossing look like a valley.", "The sums count the calculated bands' states within 1.2 eV of the band edges, with BoltzTraP2's limit on the Fermi function's argument (fd._FD_XMAX) set to 60. For the second set, our script finds the mean squared velocity at each energy in bins of 0.005 meV, on up to eight randomly shifted k-meshes.", "BoltzTraP2 interpolated the bands from 1,610 k-points that symmetry leaves distinct, and misses further points near the edges by about 1 meV. The crystal's lattice planes lie up to 9.0 Å apart, so each k-point near a band edge was put on a line of 16 across the zone, at right angles to those planes. As a check, the sums were repeated with lines of half as many, and with a Fourier series that is smoother from one line to the next, and on a coarser mesh of the interpolated bands, each time with other random shifts. That changes the given tables of Seebeck coefficients and conductivities by 3% or less, with a coefficient's size taken as at least 86 μV/K and at most 500.", "The undoped values hang on the gap, and the coefficient above all on the assumption that electrons and holes have the same relaxation time. At 300, 600 and 900 K the two sets disagree even in its sign, so the bands alone don't settle it.", "A null Seebeck coefficient at one doping is where the Fermi level would lie over 0.5 eV beyond the gap, which wasn't calculated.", "The highest power factor is sought among the dopings of 10¹⁷ to 10²¹ per cm³ that give the coefficient the carriers' own sign, and leave the Fermi level within 0.5 eV of the gap. At 600 and 900 K its coefficient is under 100 μV/K in size, so the carriers' own conduction of heat would leave a poor thermoelectric.", "The remaining notes are on the crystal's structure and ground state.", "In r²SCAN+rVV10, a gap as narrow as this crystal's is often half the real one, or less."]}, "run_times": {"this_property": ["r²SCAN single point, 2 runs (5 atoms): 4 s (64 k-points) and 7 s (338 k-points) on 4 vCPUs (AMD EPYC).", "r²SCAN single point with band energies, 2 runs (5 atoms, 196 k-points): 6 s (bands at 9 k-points) and 12 s (bands at 89 k-points) on 4 vCPUs (AMD EPYC).", "r²SCAN+SOC single point with band energies, 4 runs (5 atoms, 196 k-points): from 6 s (bands at 42 k-points) to 14 s (bands at 125 k-points) on 16 vCPUs, summing to 44 s.", "r²SCAN+SOC single point with band energies, 6 runs (5 atoms, 196 k-points, bands at 210 k-points): 75 s to 2.0 min each on 4 vCPUs (Intel Xeon), summing to 8.9 min.", "BoltzTraP2, band interpolation and Boltzmann transport, 4 runs (5 atoms, 4 bands): from 35 s to 90 s (both of those: 1,610 irreducible k-points) on 4 vCPUs (AMD EPYC), summing to 4.3 min.", "BoltzTraP2, band interpolation and search for valleys (5 atoms, 4 bands, 356 irreducible k-points): 13 s on 4 vCPUs (AMD EPYC).", "Together these used 67 vCPU-minutes."]}}